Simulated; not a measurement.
{"formula": "YCo2SiB", "space_group": "I4mm", "property": "band gap", "method": {"name": "HSE06, without phonons or spin–orbit coupling", "program": "dft", "known_error": "In our tests HSE06 closed several narrow gaps, of up to 0.3 eV, and an optical one of 0.75 eV. A zero can also be false where the real crystal has a lower symmetry."}, "notes": ["The remaining notes are on the crystal's structure and ground state.", "r²SCAN puts the magnetic metals Cr, Fe and Co too low in energy beside many of their compounds, so one that has been made can seem unstable, most of all where that element is among its competing phases."], "values": {"band_gap_eV": 0.0}, "structure": {"cell": {"a": 3.706, "c": 9.368}, "sites": [["Y", "2a", 0, 0, 0], ["Co", "4b", 0, 0.5, 0.2316], ["Si", "2a", 0, 0, 0.3635], ["B", "2a", 0, 0, 0.6315]], "relaxed_in": "r²SCAN", "starting_structure": "a calculated one from the Open Quantum Materials Database"}, "ground_state": {"method": "r²SCAN", "program": "dft", "energy_above_hull_meV_per_atom": 72, "band_gap_eV": 0.0, "magnetic_order": "none"}, "run_times": {"this_property": ["HSE06 single point with band energies (5 atoms, 243 k-points, bands at 8 k-points): 16 s on 16 vCPUs (Intel Xeon)."]}}